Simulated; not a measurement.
{"formula": "Ca2PdSb2", "space_group": "C2/m", "property": "plasma frequency and Fermi velocity", "method": {"name": "r²SCAN+rVV10", "program": "The DFT code and BoltzTraP2 26.3.1", "known_error": "In our tests on 28 metals, its plasma frequencies missed the measured ones by 13% in the median and were mostly too high, most of all in the magnets Fe and FeSn, at 1.7 and 2.6 times the measured."}, "notes": ["BoltzTraP2 interpolated the bands from 642 irreducible k-points. The sums over the Fermi surface are at 300 K, without spin–orbit coupling. The plasma frequency is Drude's, unscreened. All electrons are taken to have one mean free path λ, which isn't calculated. Correlations that make electrons heavier are left out."], "structure": {"cell": {"a": 11.148, "b": 4.583, "c": 11.316, "beta": 118.38}, "sites": [["Ca", "4i", 0.0056, 0, 0.3366], ["Ca", "4i", 0.1756, 0, 0.1125], ["Pd", "4i", 0.2849, 0, 0.6483], ["Sb", "4i", 0.3489, 0, 0.4342], ["Sb", "4i", 0.4695, 0, 0.1287]], "relaxed_in": "r²SCAN+rVV10", "starting_structure": "a calculated one from the Alexandria database"}, "values": {"plasma_frequency_eV": 3.0, "rms_fermi_velocity_1e5_m_per_s": 4.21, "resistivity_times_mean_free_path_1e-16_ohm_m2": 26.3, "lowest_plasma_frequency_eV": 2.04, "highest_plasma_frequency_eV": 4.04, "resistivity_times_mean_free_path_along_best_axis_1e-16_ohm_m2": 15.3, "resistivity_times_mean_free_path_along_worst_axis_1e-16_ohm_m2": 56.1}, "ground_state": {"method": "r²SCAN+rVV10", "program": "dft", "energy_above_hull_meV_per_atom": 54, "magnetic_order": "none"}, "notes_on_the_results": {"notes": ["The plasma frequency is 4.04 eV at 12° from c, 2.57 along b and 2.04 at 12° from the normal to the bc plane, with a root mean square of 3.00. On their own k-mesh, these sums have 0.49 states per eV and atom at the Fermi level.", "The resistivity times λ is 15.3 × 10⁻¹⁶ Ω m² at 10° from c, 32.2 along b and 56.1 at 10° from the normal to the bc plane, with a harmonic mean of 26.3."]}, "run_times": {"this_property": ["r²SCAN+rVV10 single point with band energies, 5 runs (10 atoms, 200 k-points): from 14 s (bands at 86 k-points) to 30 s (bands at 642 k-points) on 16 vCPUs (AMD EPYC), summing to 2.0 min.", "BoltzTraP2, band interpolation and Boltzmann transport, 3 runs (10 atoms, 5 bands): from 3 s (86 irreducible k-points) to 4 s (642 irreducible k-points) on 4 vCPUs (Intel Xeon), summing to 10 s.", "Together these used 33 vCPU-minutes."]}}